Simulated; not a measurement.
{"formula": "As2Te3", "space_group": "C2/m", "property": "a dopant's or impurity's charge states, levels and formation energy", "of": {"defect": "Mg on As's site", "site": ["As", "4i", 0.2951, 0, 0.8586]}, "series": ["Guests on As's site in As2Te3 (C2/m)", "Mg on As's site in different crystals"], "results": {"r²SCAN+rVV10": {"method": {"name": "r²SCAN+rVV10 supercell at one k-point, searched from several starting structures in PBEsol, corrected for its size, and set against HSE06's band edges, with the energies of the states that are stable or nearly so from a larger supercell of 100 atoms at four k-points", "program": "VASP 6.6.1 for the supercells and the alignment of the band edges, and our DFT code for the host's permittivities, gap in HSE06 and competing phases, with our own scripts for the search, the relaxations and the size correction", "known_error": "As it's run here, 23 levels of single acceptors were 0.20 eV from measured ones on average, or 48% of their mean depth, and mostly too deep. It gave no value for 1 more, which may be the harder ones. For impurities of all sorts it missed our pass mark in Ge, since it lacked over a fifth of the levels and it often mistook the change from one guest to another: 29 levels were 24% of the gap off on average, and mostly too high. The tests of the method as it's run here weren't blind: the calculation, and our rules for which values count, were refined after results on those cases had been seen, though nothing was fitted to them. With earlier builds and no larger supercell, a blind test missed our pass mark on 15 acceptors, whose depths were 0.20 eV from measured ones on average (75% of the mean depth), and mostly too large. Formation energies were checked only for 8 interstitial 3d metals in Si, and were 0.43 eV (16%) from measured ones on average, and mostly too low.", "formation_energies": "They are VASP's, all shifted by under 0.01 eV, which is our DFT code's difference from it on single points at a charge of −1, each with its own elements. That is because VASP's PAW files here are lighter."}, "values": {"host_band_gap_in_HSE06_eV": 0.76, "stable_charges": [0, -1], "transition_levels": [{"charges": "0/-1", "rests_on": "a hydrogen-like model with r²SCAN's band mass", "above_valence_band_eV": 0.0, "below_conduction_band_eV": 0.76, "kind": "shallow acceptor"}], "formation_energy_with_fermi_level_at_valence_band_top_eV": {"+1": 0.96, "0": 0.75, "-1": 0.75}, "formation_energy_with_fermi_level_in_mid_gap_eV": 0.37, "growth_for_these_energies": {"favours_the_defect": "most", "chemical_potentials_from_elements_at_0_K_eV": {"Mg": -2.12, "As": 0.0}, "in_equilibrium_with": ["elemental As", "solid MgTe₂ from the Materials Project"]}}, "bader_charges": {"method": "Bader's partition of r²SCAN+rVV10's density in our DFT code, on VASP's structures and spins, in units of e. They are usually much smaller than formal charges.", "by_the_cell's_charge": {"−1": {"guest": 1.62, "atom_that_it_replaces": 0.23, "nearest_neighbours": [{"element": "Te", "count": 6, "mean_charge": -0.41, "in_the_perfect_crystal": -0.12}]}}}, "second_code": {"method": "Our DFT code repeated the stable states in r²SCAN+rVV10 as single points on VASP's structures and spins, with its own PAW files and its own energies of the elements. It then searched each for a lower electronic state, with the spin free and the atoms held. The structures, the band edges, any change in a larger supercell and any hydrogen-like estimate are taken from the first calculation, so those aren't checked.", "formation_energy_from_the_elements_in_mid_gap": {"VASP_eV": -1.75, "dft_eV": -1.75, "difference_as_percent": 0.0}, "search_by_charge": {"−1": "It found no state more than 0.05 eV lower."}}}, "HSE06": {"method": {"name": "HSE06 supercell at one k-point, with the atoms relaxed from where r²SCAN+rVV10 left them after a search in PBEsol, and also from where the other hybrid did, and corrected for its size, with r²SCAN+rVV10's changes of energy in a larger supercell of 100 atoms at four k-points", "program": "Our DFT code, after the semilocal runs in VASP 6.6.1, with our own scripts for the search, the relaxations and the size correction", "known_error": "As it's run here, 22 levels of single acceptors were 0.12 eV from measured ones on average, or 29% of their mean depth. It gave no value for 2 more, which may be the harder ones. For impurities of all sorts it missed our pass mark in Ge, since it lacked over a fifth of the levels and it often mistook the change from one guest to another: 30 levels were 24% of the gap off on average, and mostly too high. The tests of the method as it's run here weren't blind: the calculation, and our rules for which values count, were refined after results on those cases had been seen, though nothing was fitted to them."}, "values": {"host_band_gap_eV": 0.73, "stable_charges": [0, -1], "transition_levels": [{"charges": "0/-1", "rests_on": "a hydrogen-like model with r²SCAN's band mass", "above_valence_band_eV": 0.0, "below_conduction_band_eV": 0.73, "kind": "shallow acceptor"}]}}, "DD-RSH-CAM": {"method": {"name": "DD-RSH-CAM supercell at one k-point, with the atoms relaxed from where r²SCAN+rVV10 left them after a search in PBEsol, and also from where the other hybrid did, and corrected for its size, with r²SCAN+rVV10's changes of energy in a larger supercell of 100 atoms at four k-points", "program": "Our DFT code, after the semilocal runs in VASP 6.6.1, with our own scripts for the search, the relaxations and the size correction", "known_error": "As it's run here, 20 levels of single acceptors were 0.53 eV from measured ones on average, or 122% of their mean depth, and mostly too deep. We count that as a miss. It gave no value for 4 more, which may be the harder ones. For impurities of all sorts it missed our pass mark in Ge, since it lacked over a fifth of the levels and it often mistook the change from one guest to another: 30 levels were 23% of the gap off on average, and mostly too high. The tests of the method as it's run here weren't blind: the calculation, and our rules for which values count, were refined after results on those cases had been seen, though nothing was fitted to them."}, "values": {"host_band_gap_eV": 0.6, "stable_charges": [0, -1], "transition_levels": [{"charges": "0/-1", "rests_on": "a hydrogen-like model with r²SCAN's band mass", "above_valence_band_eV": 0.0, "below_conduction_band_eV": 0.6, "kind": "shallow acceptor"}]}}}, "formation_energy_from_the_elements_in_mid_gap": {"about": "The guest comes from its element at 0 K, and any atom that it replaces returns to its own, so no compound limits their chemical potentials. The Fermi level is in the middle of HSE06's gap, and each method has its own lowest charge there. The elements have r²SCAN's structures and magnetic orders in each method, but for weak moments and moves worth under 0.05 eV, and any change that r²SCAN found in a larger supercell is added in each. Unless it's noted otherwise, the r²SCAN and rev-vdW-DF2 values are VASP's, shifted by our DFT code's difference from it on single points in r²SCAN. The HSE06 value comes from the same code and supercells as its levels, with no dispersion forces. The rev-vdW-DF2 value comes from single points in VASP on r²SCAN's structures and spins, at each charge within 0.5 eV of the lowest in r²SCAN. HSE06's and rev-vdW-DF2's formation energies haven't been checked against measurements.", "r²SCAN+rVV10": {"program": "VASP, shifted towards our DFT code", "charge": -1, "energy_eV": -1.75}, "HSE06": {"program": "our DFT code", "charge": -1, "energy_eV": -1.81, "by_charge_with_fermi_level_at_valence_band_top_eV": {"−1": -1.45}}, "rev-vdW-DF2": {"program": "VASP, shifted towards our DFT code", "charge": -1, "energy_eV": -1.42}, "agreement": {"on_the_sign": "they agree", "spread_eV": 0.39, "spread_as_percent_of_the_mean_size": 23}}, "explaining_quantities": {"about": "These are for the first supercell, and the charges that came out stable, except those whose energy is only an estimate. Each functional relaxes from the last one's structure, and stops once it's predicted to gain under 8 meV more (16 in r²SCAN, after its first step), so distances may be a few hundredths of an Å off its own minimum, or still the last one's. One k-point can split bonds that should be equal, by as much as 6% for a soft centre in a narrow gap, and so a splitting of that size doesn't show a real distortion. A guest's move off its site may be false too. Orbitals are Kohn–Sham ones at the supercell's one k-point, which misses the band edges, and count from that functional's own valence-band top with no correction for the cell's charge, so they aren't transition levels. The nearest atoms needn't all be bonded.", "host_band_edges_on_r²SCAN+rVV10's_structure_with_the_mean_potentials_aligned": {"r²SCAN+rVV10": {"valence_band_top_eV": 0.0, "conduction_band_bottom_eV": 0.52}, "HSE06": {"valence_band_top_eV": -0.15, "conduction_band_bottom_eV": 0.61}}, "host_static_permittivity_in_r²SCAN_principal_values": [21.2, 119.8, 139.8], "r²SCAN+rVV10": {"moments_and_shares": "within VASP's atomic spheres", "nearest_atoms_of_the_replaced_atom_Å": {"Te": [2.73, 2.83, 2.83, 2.93, 2.93, 3.0]}, "by_charge": {"-1": {"nearest_atoms_Å": {"Te": [2.9, 2.9, 2.95, 2.95, 2.95]}, "guest_off_its_site_Å": 0.06, "largest_move_of_a_host_atom_Å": 0.2, "the_cell's_moment_μB": 0, "highest_filled_orbital": {"eV": -0.13, "percent_on_the_guest": 0}, "lowest_empty_orbital": {"eV": 0.62, "percent_on_the_guest": 0}}}}, "HSE06": {"moments_and_shares": "Hirshfeld's and Voronoi's, in our DFT code", "nearest_atoms_of_the_replaced_atom_Å": {"Te": [2.7, 2.82, 2.82, 2.91, 2.92, 2.99]}, "by_charge": {"-1": {"nearest_atoms_Å": {"Te": [2.9, 2.9, 2.92, 2.94, 2.94]}, "guest_off_its_site_Å": 0.06, "largest_move_of_a_host_atom_Å": 0.25, "the_cell's_moment_μB": 0, "highest_filled_orbital": {"eV": -0.16, "percent_on_the_guest": 1}, "lowest_empty_orbital": {"eV": 0.88, "percent_on_the_guest": 1}}}}, "DD-RSH-CAM": {"moments_and_shares": "Hirshfeld's and Voronoi's, in our DFT code", "nearest_atoms_of_the_replaced_atom_Å": {"Te": [2.72, 2.82, 2.82, 2.93, 2.93, 2.99]}, "by_charge": {"-1": {"nearest_atoms_Å": {"Te": [2.89, 2.92, 2.92, 2.98, 2.98]}, "guest_off_its_site_Å": 0.11, "largest_move_of_a_host_atom_Å": 0.37, "the_cell's_moment_μB": 0, "highest_filled_orbital": {"eV": -0.17, "percent_on_the_guest": 1}, "lowest_empty_orbital": {"eV": 0.83, "percent_on_the_guest": 0}}}}}, "structure": {"host": {"relaxed_in": "r²SCAN+rVV10", "relaxed_by": "our DFT code", "cell": {"a": 14.613, "b": 4.022, "c": 9.989, "beta": 94.73}, "sites": [["As", "4i", 0.1175, 0, 0.4386], ["As", "4i", 0.2951, 0, 0.8586], ["Te", "4i", 0.1283, 0, 0.9679], ["Te", "4i", 0.2785, 0, 0.3361], ["Te", "4i", 0.4653, 0, 0.7121]], "starting_structure": "a measured one from the Crystallography Open Database"}, "defect_in_r²SCAN+rVV10": {"supercell_vectors_Å": [[-0.856, 0.0, 9.952], [7.307, -10.054, 0.024], [7.307, 10.054, 0.024]], "the_16_nearest_atoms_from_the_guest_by_charge_Å": {"-1": [["Te", -2.6, 0.0, 1.24], ["Te", 0.96, -2.05, 1.81], ["Te", 0.96, 2.05, 1.81], ["Te", 2.57, 0.0, -1.44], ["Te", -0.88, -2.05, -1.93], ["Te", -0.88, 2.05, -1.93], ["As", -1.58, 1.97, 2.85], ["As", -1.57, -1.98, 2.85], ["As", 1.57, 2.06, -2.86], ["As", 1.56, -2.06, -2.87], ["As", 0.0, -4.04, 0.09], ["As", 0.0, 4.05, 0.09], ["As", -2.36, 0.0, -4.23], ["Te", -2.54, 4.0, 1.1], ["Te", -2.54, -4.0, 1.1], ["Te", -0.75, 0.0, 4.85]]}}}, "notes": {"on all the methods": ["Charges from +1 to −1 were calculated, in a supercell of 50 atoms whose images lie 10.0 Å apart. There, at one mean-value k-point, away from Γ, VASP relaxed 49 defect structures with PBEsol, and then, with r²SCAN+rVV10, the best at each charge that the defect held. A relaxation stops, often at its first step in the second functional, once it is predicted to gain under 4 meV more in the first or 8 meV in the second (16 after its first step), and that gain is counted. One that runs out of steps may have up to 50 meV left. The size correction (after Kumagai and Oba) uses a static permittivity of 21 to 140 by axis. Of the structures in PBEsol, 16 began from random distortions on the reported site, at charges of +1 and −1, and twelve of these came to no usable end. Where PBEsol left other forms near the best there, the lowest few were relaxed in r²SCAN+rVV10 too. That stage found no clearly lower state that is counted. Each of two sites of As had its own search through the charges. The numbers here are for the site As2, on which the defect costs least in r²SCAN+rVV10, to within 0.05 eV, at a charge of −1.", "The levels on the other site are only for information, and are from r²SCAN+rVV10's energies in the first supercell, counted from HSE06's valence-band top. On As1 it costs 0.35 eV more in mid-gap, and has (0/−1) shallow, under 0.01 eV from the valence-band top by a hydrogen-like model.", "Only the nearest neighbours are listed, so longer bonds may be left out.", "An element's sites are numbered in the order in which the structure lists them.", "Every value leaves out spin–orbit coupling, which in r²SCAN+rVV10 narrows the host's gap by 0.14 eV (26%).", "The host was relaxed with its symmetry kept. On a coarser k-mesh that both codes took, VASP's gap with the supercell's PAW files differs from our DFT code's in HSE06 by −0.042 eV (−5.5%), and in DD-RSH-CAM by −0.019 eV (−3.1%). The conduction-band bottom is set by our DFT code's gap, so depths below it from VASP's cells would change by as much against VASP's own.", "DD-RSH-CAM's share of exact exchange comes from the electronic permittivity in r²SCAN, and wasn't made self-consistent. Fitted to the screening in the random-phase approximation on r²SCAN's bands, its inverse range is 1.20 Å⁻¹.", "The search can still miss a lower structure. In 91 settled defects of a random sample, twelve further random starting structures at each charge that they held lowered the least energy at some Fermi level by over 0.1 eV in 11, in r²SCAN's first supercell. The median of those falls was 0.4 eV (17% of the gap), and the largest 1.9 eV. Counting unstable charges too, 27 of 424 states fell by over 0.1 eV. This record's values include no such further random structures.", "To scale any error here, 0.1 eV is 13% of this crystal's gap in HSE06. The tests and other runs of ours that the methods' notes cite mostly used earlier builds of the programs."], "on r²SCAN+rVV10": ["Aligned by the mean electrostatic potential, HSE06's valence-band top lies 0.15 eV below r²SCAN+rVV10's, and its conduction-band bottom 0.09 eV above r²SCAN+rVV10's, whose gap is 0.52 eV with the supercell's settings. Unless it is said below, a deep level stays put while those edges move, so its depth changes by that edge's shift.", "With r²SCAN+rVV10, VASP also relaxed the states that are stable or nearly so in a larger supercell, of 100 atoms whose images lie 14.6 Å apart, and corrected them likewise. That changed their energies by +0.22 eV at +1 and +0.15 eV at −1. In that cell they and the perfect crystal were last relaxed with four k-points in place of one, which by itself changed their energies by up to 0.02 eV. The results include those changes, while the structures are the first cell's. Any other charge takes the change of the nearest one that was repeated. Counting from the valence-band top, the first cell alone gave (0/−1) shallow, under 0.01 eV from the valence-band top by a hydrogen-like model. A still larger cell might move the formation energy by up to as much again, either way.", "The level (0/−1) is shallow: no deeper state of its hole was found by a search that began in PBEsol, and a hydrogen-like model with a calculated band mass of 0.2 free-electron masses binds it by under 0.01 eV. No positive state was found to be stable in the gap (though the crossing (+1/−1) lies only 0.10 eV inside the valence band).", "With the Fermi level less than 0.01 eV below the conduction-band bottom its energy is below zero, so it would form until it had pushed the Fermi level back.", "The chemical potentials rest on energies at 0 K in r²SCAN+rVV10, by our DFT code, of the elements, the host and any competing phases, each relaxed within its symmetry and searched for lower magnetic states in small cells. Those phases were picked from lists of known and predicted crystals by earlier calculations and learned potentials' estimates, so one may have been missed. Unmeasured cells that seem to be only the host with a little of the guest weren't counted."], "on HSE06": ["Our DFT code then relaxed the perfect cell and four of the defect's structures in HSE06, on the same lattice but without dispersion forces. The perfect cell's atoms moved by up to 0.03 Å, which gained 0.08 eV, and the defect's structures were given the same moves beforehand. The valence-band top and the gap of 0.73 eV are HSE06's by our DFT code for the crystal's own cell, whose atoms were relaxed likewise, but on a k-mesh and with its symmetry kept. That narrowed the gap by 0.03 eV.", "At each structure's end our DFT code searched for a lower electronic state, with the net spin free. The atoms were held in that search, so it can miss a state that is lower only once they have moved. For the states that count it found none more than 0.03 eV lower.", "At a charge of −1 the defect was also relaxed from the structure and spin that it has in DD-RSH-CAM, which gave no clearly lower state that it holds tightly.", "With r²SCAN+rVV10, VASP also relaxed the states that are stable or nearly so in a larger supercell, of 100 atoms whose images lie 14.6 Å apart, and corrected them likewise. That changed their energies by +0.22 eV at +1 and +0.15 eV at −1. In that cell they and the perfect crystal were last relaxed with four k-points in place of one, which by itself changed their energies by up to 0.02 eV. HSE06 wasn't run in that cell, and its energies at those charges are given the same changes. Any other charge takes the change of the nearest one that was repeated.", "As the Fermi level rises through the gap, the defect's charge goes from 0 to −1. (0/−1) is shallow: no deeper state of its hole was found, and a hydrogen-like model with a calculated band mass of 0.2 free-electron masses binds it by under 0.01 eV. No positive state was found to be stable in the gap (though the crossing (+1/−1) lies only 0.07 eV inside the valence band).", "Counting from the valence-band top, the study from r²SCAN+rVV10's energies, in HSE06's gap of 0.76 eV on r²SCAN's structure, has (0/−1) shallow, under 0.01 eV from the valence-band top by a hydrogen-like model.", "At a charge of +1 it can rearrange, but the best such structure that was found misses being stable by 0.14 eV where it comes nearest: it has 6 Te at 2.82 to 2.96 Å, where As had 6 Te at 2.72 to 2.98 Å, and lies 0.5 Å off the site, and two Te have formed a bond of 2.82 Å.", "In HSE06 some of the charge is in a band at a charge of 0, so that state is left out.", "The defect's own relaxation in HSE06 gained 0.05 eV at +1 and 0.01 eV at −1.", "These further numbers aren't settled. A state at a charge of 0 isn't counted, since some of the charge is in a band. If it is counted, then by HSE06's own states, at +1, 0 and −1, (0/−1) lies 0.07 eV inside the valence band. The energy of so spread a hole depends on the cell. At its one k-point, the perfect crystal's highest filled level lies 0.17 eV below the valence-band top, and the hole gains up to 0.09 eV by exchange with itself.", "A shallow level's depth isn't the hybrid's own, since the model takes the mass and permittivity that the study in r²SCAN used."], "on DD-RSH-CAM": ["Our DFT code then relaxed the perfect cell and four of the defect's structures in DD-RSH-CAM, on the same lattice but without dispersion forces. The perfect cell's atoms moved by up to 0.02 Å, which gained 0.01 eV, and the defect's structures were given the same moves beforehand. The valence-band top and the gap of 0.60 eV are DD-RSH-CAM's by our DFT code for the crystal's own cell, whose atoms were relaxed likewise, but on a k-mesh and with its symmetry kept. That hardly changed the gap. DD-RSH-CAM's share of exact exchange falls from 100% at short range to 3% at long range, which is the inverse of the crystal's electronic permittivity, and is half way between at 0.4 Å.", "At each structure's end our DFT code searched for a lower electronic state, with the net spin free. The atoms were held in that search, so it can miss a state that is lower only once they have moved. For the states that count it found none more than 0.03 eV lower.", "At a charge of −1 the defect was also relaxed from the structure and spin that it has in HSE06, which gave no clearly lower state that it holds tightly.", "With r²SCAN+rVV10, VASP also relaxed the states that are stable or nearly so in a larger supercell, of 100 atoms whose images lie 14.6 Å apart, and corrected them likewise. That changed their energies by +0.22 eV at +1 and +0.15 eV at −1. In that cell they and the perfect crystal were last relaxed with four k-points in place of one, which by itself changed their energies by up to 0.02 eV. DD-RSH-CAM wasn't run in that cell, and its energies at those charges are given the same changes. Any other charge takes the change of the nearest one that was repeated.", "As the Fermi level rises through the gap, the defect's charge goes from 0 to −1. (0/−1) is shallow: no deeper state of its hole was found, and a hydrogen-like model with a calculated band mass of 0.2 free-electron masses binds it by under 0.01 eV. No positive state was found to be stable in the gap (though the crossing (+1/−1) lies only 0.18 eV inside the valence band).", "Counting from the valence-band top, the study from r²SCAN+rVV10's energies, in HSE06's gap of 0.8 eV, has (0/−1) shallow, under 0.01 eV from the valence-band top by a hydrogen-like model.", "In DD-RSH-CAM some of the charge is in a band at a charge of 0, so that state is left out.", "The defect's own relaxation in DD-RSH-CAM gained 0.03 eV at +1 and 0.06 eV at −1.", "These further numbers aren't settled. A state at a charge of 0 isn't counted, since some of the charge is in a band. If it is counted, then by DD-RSH-CAM's own states, at +1, 0 and −1, (0/−1) lies 0.10 eV inside the valence band. The energy of so spread a hole depends on the cell. At its one k-point, the perfect crystal's highest filled level lies 0.16 eV below the valence-band top, and the hole gains up to 0.06 eV by exchange with itself.", "A shallow level's depth isn't the hybrid's own, since the model takes the mass and permittivity that the study in r²SCAN used."]}, "run_times": ["HSE06 single point, with a search for lower states, in our DFT code (50 atoms): 332 s on 8 vCPUs (AMD EPYC).", "HSE06 relaxation, with a search for lower states, in our DFT code, 5 runs (50 atoms): 255 to 1,083 s each on 8 vCPUs (AMD EPYC, Intel Xeon).", "HSE06 band edges of the host in our DFT code (10 atoms): 23 s on 16 vCPUs (AMD EPYC).", "HSE06 relaxation of the host's own cell in our DFT code (10 atoms): 131 s on 8 vCPUs (Intel Xeon).", "HSE06 band edges of the host in our DFT code (10 atoms): 117 s on 8 vCPUs (Intel Xeon).", "DD-RSH-CAM single point, with a search for lower states, in our DFT code (50 atoms): 298 s on 8 vCPUs (AMD EPYC).", "DD-RSH-CAM relaxation, with a search for lower states, in our DFT code, 6 runs (50 atoms): 221 to 1,218 s each on 8 vCPUs (AMD EPYC).", "DD-RSH-CAM band edges of the host in our DFT code (10 atoms): 25 s on 16 vCPUs (AMD EPYC).", "DD-RSH-CAM relaxation of the host's own cell in our DFT code (10 atoms): 118 s on 8 vCPUs (Intel Xeon).", "DD-RSH-CAM band edges of the host in our DFT code (10 atoms): 53 s on 8 vCPUs (AMD EPYC).", "HSE06 single point of a reference in our DFT code, 2 runs (2 atoms): 17 to 28 s each on 8 vCPUs (AMD EPYC).", "r²SCAN+rVV10 single point, with a search for lower states, in our DFT code, 2 runs (50 atoms): 50 to 102 s each on 8 vCPUs (AMD EPYC, Intel Xeon).", "r²SCAN+rVV10 single point of a reference in our DFT code, 2 runs (2 atoms): 4 to 8 s each on 8 vCPUs (AMD EPYC, Intel Xeon)."]}